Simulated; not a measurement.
{"title": "The resistivity that dilute O adds to Al", "method": "Plane-wave PAW DFT in our DFT code, at 570 eV with a Fermi–Dirac smearing of 0.1 eV. In a small cell of 64 sites, r²SCAN relaxed each defect from one or more shaken starts with no symmetry, and the lowest end was searched for lower electronic and magnetic states in each functional but LAK, which is run without spin, and only where r²SCAN finds no moment. A moment that gains under 0.01 eV is dropped. That form, and up to two within 0.2 eV of it, were then relaxed with their symmetry held in a large cell of 216 sites at the crystal's own lattice, which chose between them. The resistivity is that of a lone defect in the infinite metal, to all orders in the large cell's self-consistent potential (on 3×3×3 k-points), and is averaged over its equivalent sites and orientations. One at.% is one defect for each 100 of the crystal's atoms. PBEsol, RPBE and LAK take the same structure, scaled to their own volume of the crystal. It's the cold, dilute limit, with no phonons, clusters or Kondo effect, and with no spin–orbit coupling unless that is named.", "our tests": "In our r²SCAN tests on about ten symmetric defects in six good metals, a denser mesh or a smearing of 0.04 eV changed the resistivity by at most 2%, and a cell of half the size by at most 4% (or 5% for one very weak scatterer). On 28 impurities' places, about twice as many fresh starts of the same kinds found nothing lower by more than about 0.01 eV, but other kinds of start often did. The functionals' spread is no bound on the error. Every guest between the sites also had a separate search, which began with it in a host atom's place. That found a lower form for about one in twelve, all in compounds, and their records give that form or tell of it. About half of all the guests between the sites also had a wider search in VASP, which led to a form lower than ours for about 4% of them, so some of the rest probably have one too. Where H, B, C, N, O, F, P, S, Cl or Ar stands for a host atom, it was also searched from farther off that site. That found a lower form or pair at about one site in five, as their records say. Other guests had that search only in a few roomy hosts. About 600 of the searched sites also had a wider search in VASP, which led to a still lower form or pair at about 4% of them, so some of the rest probably have one too.", "lab check": "This method passed its lab check on elemental metals. The main method differed from the measured residual resistivities of 67 solutes and vacancies, in 12 elemental metals, by 30% on average, where our limit for passing is 35%. The 6 vacancies were off by a factor of 1.6 on average (5 too high), and the 12 solutes in cobalt by a factor of 1.6 on average (11 too low). The worst was a magnetic solute, too low by a factor of 4.9 in r²SCAN, but within a quarter in three other functionals. The main method differed from 6 less certain values, among them Ru's only two, by a factor of 2.3 on average. We found no measurement for Rh, Ir or a compound.", "host": {"formula": "Al", "structure": "fcc", "space group": "Fm-3m (225)", "a, b and c in r²SCAN, Å": [3.995, 3.995, 3.995]}, "defects": [{"defect": "O between the sites", "the added resistivity in the dilute limit, in µΩ·cm per at.%, as a mean over directions": {"r²SCAN": 3.14, "PBEsol": 3.03, "RPBE": 2.99, "LAK": 3.23}, "the methods' range, as % of their mean": 8, "that resistivity from the small cell, in r²SCAN": {"relaxed": 3.14}, "the relaxed defect, in r²SCAN": {"nearest atoms' distances from it, Å (and those of their sites in the perfect crystal)": ["4 Al at 1.87 (1.73)"], "largest move of a host atom, Å": 0.14, "swelling of the crystal at a fixed number of sites, Å³, from the stress": 9.8}, "search": {"starts": 3, "of which ended in this form": 3}}, {"defect": "O bound to a vacancy on the Al site", "the added resistivity in the dilute limit, in µΩ·cm per at.%, as a mean over directions": {"r²SCAN": 4.3, "PBEsol": 4.0, "RPBE": 3.96, "LAK": 4.44}, "the methods' range, as % of their mean": 11, "that resistivity from the small cell, in r²SCAN": {"relaxed": 4.26, "with the host's atoms left on their sites": 4.19}, "the relaxed defect, in r²SCAN": {"nearest atoms' distances from it, Å (and those of their sites in the perfect crystal)": ["3 Al at 1.80 (1.72)"], "largest move of a host atom, Å": 0.09, "distance from the site's middle, Å": 1.75, "swelling of the crystal at a fixed number of sites, Å³, from the stress": 4.6}, "search": {"starts": 5, "of which ended in this form": 2, "next lowest ends, in r²SCAN": [{"eV higher, in the small cell": 0.94, "nearest atoms": {"Al": 3}, "shortest distance, Å": 1.79}]}}], "where it sits": {"about": "Each place's energy over the lowest one's, in eV, with any host atom that it replaces returned to the crystal. Vibrations are left out, and this doesn't say how much dissolves.", "between the sites": {"r²SCAN": 0.0, "PBEsol": 0.0, "RPBE": 0.0}, "bound to a vacancy on the Al site": {"r²SCAN": 0.56, "PBEsol": 0.65, "RPBE": 0.47}}, "series": ["The resistivity of O between the sites in conductors for wiring", "The resistivity of foreign atoms between the sites of Al", "The resistivity of O in place of an atom in conductors for wiring", "The resistivity of foreign atoms on the Al site of Al"], "structures, in r²SCAN": {"crystal": {"primitive vectors, Å": [[0.0, 1.9977, 1.9977], [1.9977, 0.0, 1.9977], [1.9977, 1.9977, 0.0]], "atoms, Å": ["Al 0 0 0"], "supercell, in primitive vectors": [[6, 0, 0], [0, 6, 0], [0, 0, 6]]}, "O between the sites": {"place in the crystal, Å": [2.997, 2.997, 2.997], "nearest atoms, from there": ["O 0 0 0", "Al 1.078 -1.078 -1.078", "Al -1.078 1.078 -1.078", "Al -1.078 -1.078 1.078", "Al 1.078 1.078 1.078", "Al -1 -1 -3.022", "Al 1 1 -3.022", "Al -1 -3.022 -1", "Al 3.022 1 -1", "Al 1 -3.022 1", "Al 3.022 -1 1", "Al -3.022 -1 -1", "Al 1 3.022 -1", "Al 1 -1 3.022", "Al -3.022 1 1", "Al -1 3.022 1", "Al -1 1 3.022"]}, "O bound to a vacancy on the Al site": {"place in the crystal, Å": [0.0, 0.0, 0.0], "nearest atoms, from there": ["O 1.01 1.01 1.01", "Al -1.964 -1.964 0.009", "Al -1.964 0.009 -1.964", "Al 0.009 -1.964 -1.964", "Al -0.011 -2.016 1.995", "Al -0.011 1.995 -2.016", "Al -2.016 -0.011 1.995", "Al -2.016 1.995 -0.011", "Al 1.995 -0.011 -2.016", "Al 1.995 -2.016 -0.011", "Al 2.015 2.015 -0.09", "Al 2.015 -0.09 2.015", "Al -0.09 2.015 2.015", "Al -4.003 0 0", "Al 0 -4.003 0", "Al 0 0 -4.003", "Al -0.006 -0.006 4.026", "Al -0.006 4.026 -0.006", "Al 4.026 -0.006 -0.006", "Al -3.991 -1.993 -1.993", "Al -1.993 -3.991 -1.993", "Al -1.993 -1.993 -3.991"]}}, "run_times": ["r²SCAN relaxation of the perfect crystal in our DFT code (1 atoms): 3 s on 8 vCPUs (AMD EPYC).", "r²SCAN relaxations from several starts, without symmetry, in our DFT code, 2 runs (64 to 65 atoms): 207 to 271 s each on 16 vCPUs (AMD EPYC).", "r²SCAN search for lower electronic states in our DFT code, 2 runs (64 to 65 atoms): 68 to 76 s each on 16 vCPUs (AMD EPYC).", "PBEsol stresses of the perfect crystal, for its volume, in our DFT code (1 atoms): 5 s on 8 vCPUs (AMD EPYC).", "PBEsol search for lower electronic states in our DFT code, 2 runs (64 to 65 atoms): 48 to 60 s each on 16 vCPUs (AMD EPYC).", "RPBE stresses of the perfect crystal, for its volume, in our DFT code (1 atoms): 6 s on 8 vCPUs (AMD EPYC).", "RPBE search for lower electronic states in our DFT code, 2 runs (64 to 65 atoms): 48 to 59 s each on 16 vCPUs (AMD EPYC).", "r²SCAN relaxation in our DFT code, 2 runs (216 to 217 atoms): 67 to 136 s each on 16 vCPUs (AMD EPYC).", "r²SCAN residual resistivity in our DFT code, 5 runs (64 to 217 atoms): 34 to 248 s each on 16 vCPUs (AMD EPYC).", "PBEsol residual resistivity in our DFT code, 2 runs (216 to 217 atoms): 139 to 190 s each on 16 vCPUs (AMD EPYC).", "RPBE residual resistivity in our DFT code, 2 runs (216 to 217 atoms): 146 to 187 s each on 16 vCPUs (AMD EPYC).", "LAK stresses of the perfect crystal, for its volume, in our DFT code (1 atoms): 6 s on 8 vCPUs (AMD EPYC).", "LAK residual resistivity in our DFT code, 2 runs (216 to 217 atoms): 188 to 250 s each on 16 vCPUs (AMD EPYC).", "r²SCAN single point on the perfect supercell in our DFT code, 2 runs (64 to 216 atoms): 6 to 15 s each on 16 vCPUs (AMD EPYC).", "PBEsol single point on the perfect supercell in our DFT code (216 atoms): 14 s on 16 vCPUs (AMD EPYC).", "RPBE single point on the perfect supercell in our DFT code (216 atoms): 13 s on 16 vCPUs (AMD EPYC).", "r²SCAN stresses of the perfect crystal, for its volume, in our DFT code (1 atoms): 4 s on 8 vCPUs (AMD EPYC)."]}